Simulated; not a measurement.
{"material": "TiGe₂ on AlGaSb₂(110)", "family": "semiconductors under one contact", "design": {"semiconductor": "AlGaSb2", "face": "(110)", "contact": "TiGe2"}, "name": "TiGe₂ on AlGaSb₂(110)", "semiconductor": "AlGaSb2", "semiconductor_face": "(110)", "contact": "TiGe2", "contact_structure": "C54", "contact_space_group": "Fddd", "spin": "none, so any magnetic order is left out", "terminating_element": null, "segregated_element": null, "method": "Periodic cells of alternating semiconductor and contact, each with two interfaces and its own orientation of the contact, which takes the strain. The learned potential PET-MAD chose each cell's endings and arrangement. Our DFT code then relaxed all but the semiconductor's middle in r²SCAN (PAW, 480 eV). A barrier joins r²SCAN's Fermi level to the bulk's HSE06 band edges through the electrostatic potential in that middle, with spin–orbit coupling in the valence edge. It and the interface energy are means of the cell's two interfaces. The interface energy is against the bulk semiconductor and the strained contact, whose strain energy is the learned potential's, at the chemical potentials given, which are in the middle of any range that is left free, and against the pure element for any added atoms. That with no reservoir has each cell at the potentials that favour it least, of those that the two crystals allow with the difference between the two mixed elements held as given. A relaxation has settled once its forces are under 0.12 eV/Å and the next step promises under 0.03 eV, or once they are under 0.35 eV/Å and two steps have gained under 0.03 eV.", "check_against_measurements": {"summary": "The calculated electron barriers were compared with 84 published values, for cleanly laid metals and a few silicides on 16 semiconductors, and their difference between two semiconductors under one contact was 0.42 eV off (root mean square), or 0.38 eV without two partly finished cases. Diamond, SiC, GaN and ZnO were then set aside, as their barriers had been 0.6 to 1.2 eV off in separate checks of changing the contact, and on the other eleven it was 0.30 eV off, against 0.58 eV for predicting none, with barriers that were 0.16 eV too low on average, and nearly 0.4 eV on ZnS, ZnTe and CdTe. The difference between two contacts on one III–V crystal was worse than predicting none, and so was that between two nitrides or other such compounds on Si or Ge. On Ge, counting a later comparison, six of the seven contacts that were calculated under 0.35 eV measure 0.49 to 0.60. The ordered alloys, InAs, GaSb, AlSb, AlP, BP, BAs, BeTe, CdSe, the polar faces of CdS, compound contacts on any of these but Si and Ge, hole barriers, interface energies and the effect of changing the face are unchecked.", "properties": {"electron barrier": {"bar": "missed, with an error in a change of 0.42 eV, against a bar of 0.40 and 1.50 for predicting no change, once two partly finished cases are counted", "least_change_taken_as_resolved": "0.45 eV"}}, "failed": {"a barrier's change between two contacts on one III–V crystal": "an error in a change of 0.22 eV, against a bar of 0.40 and 0.17 for predicting no change", "a barrier's change between two nitrides or other such compounds on Si or Ge": "an error in a change of 0.36 eV, against a bar of 0.40 and 0.26 for predicting no change"}}, "notes": ["every interface is clean and at 0 K; the search lets the outer 3 to 4 Å of each crystal mix, which for a reactive metal can take up most or all of the contact, as that may be only 11 Å thick", "the search is short and can miss the lowest arrangement, and the barriers have no image lowering or band bending", "the k-mesh is shifted to leave out the zone's centre, so states at a band's very edge aren't sampled; a negative barrier means that the Fermi level lies in the band, and its size is rough", "VASP supplied the band edges' small steps from the k-mesh to the true extrema, and the spin–orbit shift", "the two mixed elements' chemical potentials differ as the energies of formation of AlSb and GaSb do, or as nearly as the contact allows", "AlGaSb₂ is an ordered crystal, which stands for the alloy with equal parts", "a parent compound's calculated gap is 0.2 to 0.4 eV too narrow, so this crystal's is probably narrower than the real alloy's"], "caution": "Some of these results are doubtful; see the notes after them.", "electron_barrier_eV": 0.41, "hole_barrier_eV": 0.43, "hse06_band_gap_eV": 0.85, "interface_energy_J_per_m2": 1.13, "interface_energy_with_no_reservoir_J_per_m2": 1.25, "values_are": "means over the cells", "cells_without_a_result": 0, "barrier_standard_error_eV": 0.07, "barrier_standard_error_is": "from the 0.14 eV by which such a contact's cells usually scatter", "chemical_potentials_against_the_elements_eV": {"Al": -0.3, "Ga": -0.23, "Sb": -0.23, "Ti": -0.6, "Ge": -0.3}, "cells": [{"contact_face": "(010)", "contact_strains_percent": [-0.1, -2.5], "area_angstrom2": 107.2, "formula": "Al24Ga25Ge57Sb48Ti30", "electron_barrier_eV": 0.5, "hole_barrier_eV": 0.35, "interface_energy_J_per_m2": 1.04, "rough_electron_barriers_at_the_semiconductors_upper_and_lower_faces_from_the_field_in_its_middle_eV": [0.4, 0.6], "k_mesh": [4, 2, 1], "largest_force_eV_per_angstrom": 0.088, "relaxation_settled": true, "thickest_mixed_layer_angstrom": 0.0, "contact_atoms": 87, "contact_atoms_over_3.6_angstrom_from_the_semiconductors": 53, "structure_from_the_learned_potential": {"lattice_angstrom": [[-8.716, 0.0, 0.0], [-4.358, -12.304, 0.0], [0.275, -1.18, 38.939]], "species": ["Ti", "Ti", "Ti", "Ti", "Ti", "Ge", "Ge", "Ge", "Ge", "Ge", "Ge", "Ge", "Ge", "Ge", "Ge", "Ti", "Ti", "Ti", "Ti", "Ti", "Ge", "Ge", "Ge", "Ga", "Sb", "Sb", "Ga", "Sb", "Ga", "Ga", "Sb", "Sb", "Sb", "Al", "Al", "Sb", "Al", "Sb", "Al", "Ga", "Ga", "Ga", "Sb", "Sb", "Sb", "Ga", "Sb", "Sb", "Al", "Sb", "Al", "Sb", "Al", "Sb", "Al", "Ga", "Sb", "Ga", "Sb", "Ga", "Sb", "Ga", "Sb", "Sb", "Al", "Sb", "Al", "Sb", "Al", "Sb", "Al", "Ga", "Sb", "Ga", "Sb", "Ga", "Sb", "Ga", "Sb", "Sb", "Al", "Sb", "Al", "Sb", "Al", "Sb", "Al", "Ga", "Sb", "Ga", "Sb", "Ga", "Sb", "Ga", "Sb", "Sb", "Al", "Sb", "Sb", "Al", "Al", "Sb", "Al", "Ga", "Ga", "Sb", "Ga", "Sb", "Ga", "Sb", "Sb", "Sb", "Al", "Sb", "Sb", "Al", "Sb", "Al", "Al", "Ga", "Ge", "Ge", "Ge", "Ge", "Ti", "Ti", "Ti", "Ti", "Ti", "Ge", "Ge", "Ge", "Ge", "Ge", "Ge", "Ge", "Ge", "Ge", "Ge", "Ti", "Ti", "Ti", "Ti", "Ti", "Ge", "Ge", "Ge", "Ge", "Ge", "Ge", "Ge", "Ge", "Ge", "Ge", "Ti", "Ti", "Ti", "Ti", "Ti", "Ge", "Ge", "Ge", "Ge", "Ge", "Ge", "Ge", "Ge", "Ge", "Ge", "Ti", "Ti", "Ti", "Ti", "Ti", "Ge", "Ge", "Ge", "Ge", "Ge", "Ge", "Ge", "Ge", "Ge", "Ge"], "cartesian_positions_angstrom": [[-6.552, -11.23, -16.135], [-2.244, -3.808, -16.114], [-6.59, -1.366, -16.073], [-10.917, -8.758, -16.053], [-6.596, -6.286, -16.057], [-6.554, -3.802, -15.312], [-2.214, -6.24, -15.287], [-10.9, -11.228, -15.254], [-2.243, -1.364, -15.261], [-6.558, -8.813, -15.257], [-4.359, -7.544, -14.808], [-0.058, -0.127, -14.721], [-8.772, -5.038, -14.672], [-8.69, -10.036, -14.55], [-4.356, -2.582, -14.468], [-8.717, -7.535, -14.102], [-4.307, -9.982, -13.946], [-4.507, -5.07, -13.93], [-8.793, -2.589, -13.868], [-4.46, -0.108, -13.62], [-6.603, -1.48, -13.231], [-6.442, -6.717, -13.248], [-10.964, -8.48, -13.235], [-2.331, -1.402, -12.63], [-6.574, -10.698, -12.323], [-2.309, -4.184, -12.141], [-3.926, -6.883, -12.114], [-6.63, -4.04, -12.07], [-8.825, -5.748, -12.038], [-8.747, -0.099, -11.979], [-10.802, -10.899, -11.966], [-4.33, -1.278, -9.99], [-8.741, -7.604, -9.934], [-6.648, -9.309, -9.943], [-10.824, -9.3, -9.747], [-4.376, -7.886, -9.731], [-2.308, -2.986, -9.728], [-8.74, -1.523, -9.696], [-6.418, -2.892, -9.679], [-8.708, -6.183, -7.672], [-4.322, -0.024, -7.659], [-4.358, -6.168, -7.648], [-6.565, -10.72, -7.654], [-6.524, -4.617, -7.642], [-2.18, -4.634, -7.631], [-4.38, -12.238, -7.592], [-10.854, -10.8, -7.571], [-8.716, -7.684, -5.448], [-10.896, -9.228, -5.448], [-4.358, -7.684, -5.448], [-6.537, -9.228, -5.448], [-4.358, -1.532, -5.448], [-6.537, -3.076, -5.448], [-8.716, -1.532, -5.448], [-2.179, -3.076, -5.448], [-8.716, -6.152, -3.269], [-10.896, -10.772, -3.269], [-4.358, -6.152, -3.269], [-6.537, -10.772, -3.269], [-4.358, 0.0, -3.269], [-6.537, -4.62, -3.269], [0.0, 0.0, -3.269], [-2.179, -4.62, -3.269], [-8.716, -7.684, -1.09], [-10.896, -9.228, -1.09], [-4.358, -7.684, -1.09], [-6.537, -9.228, -1.09], [-4.358, -1.532, -1.09], [-6.537, -3.076, -1.09], [-8.716, -1.532, -1.09], [-2.179, -3.076, -1.09], [-8.716, -6.152, 1.09], [-10.896, -10.772, 1.09], [-4.358, -6.152, 1.09], [-6.537, -10.772, 1.09], [-4.358, 0.0, 1.09], [-6.537, -4.62, 1.09], [0.0, 0.0, 1.09], [-2.179, -4.62, 1.09], [-8.716, -7.684, 3.269], [-10.896, -9.228, 3.269], [-4.358, -7.684, 3.269], [-6.537, -9.228, 3.269], [-4.358, -1.532, 3.269], [-6.537, -3.076, 3.269], [-8.716, -1.532, 3.269], [-2.179, -3.076, 3.269], [-8.716, -6.152, 5.448], [-10.896, -10.772, 5.448], [-4.358, -6.152, 5.448], [-6.537, -10.772, 5.448], [-4.358, 0.0, 5.448], [-6.537, -4.62, 5.448], [0.0, 0.0, 5.448], [-2.179, -4.62, 5.448], [-4.351, -7.747, 7.561], [-6.517, -3.002, 7.564], [-4.338, -1.526, 7.609], [-8.739, -1.565, 7.612], [-10.879, -9.249, 7.617], [-2.204, -3.102, 7.64], [-8.722, -7.691, 7.667], [-6.552, -9.268, 7.679], [-4.419, -6.132, 9.637], [-8.748, -5.953, 9.692], [-6.513, -4.541, 9.724], [-8.688, -0.032, 9.776], [-10.866, -10.798, 9.776], [-4.397, -0.135, 9.876], [-6.572, -10.859, 9.874], [-2.254, -4.511, 9.895], [-4.648, -7.866, 11.685], [-11.24, -9.429, 12.03], [-4.431, -1.624, 12.174], [-8.59, -1.234, 12.232], [-2.116, -2.998, 12.267], [-8.542, -6.366, 12.375], [-6.203, -4.629, 12.415], [-6.334, -10.008, 12.424], [-8.638, -11.452, 13.134], [-4.14, -5.82, 13.406], [-8.5, -8.851, 13.434], [-8.492, -3.776, 13.503], [-4.051, -11.06, 13.55], [-6.31, -7.436, 14.12], [-1.881, -0.043, 14.188], [-6.398, -2.532, 14.195], [-1.872, -4.993, 14.294], [-10.562, -9.99, 14.461], [-10.699, -7.484, 14.675], [-6.254, -0.151, 14.944], [-2.072, -2.495, 14.935], [-6.253, -9.893, 15.096], [-6.331, -5.013, 15.092], [-4.18, -3.721, 15.555], [-4.065, -8.673, 15.549], [-8.507, -1.318, 15.586], [-8.54, -6.267, 15.623], [-8.422, -11.231, 15.686], [-4.159, -6.213, 16.312], [-8.455, -8.718, 16.326], [-8.517, -3.773, 16.338], [-4.091, -11.161, 16.352], [-4.116, -1.343, 16.513], [-1.978, -5.012, 17.032], [-6.343, -2.548, 17.074], [-1.896, -0.1, 17.078], [-10.649, -9.91, 17.126], [-6.296, -7.481, 17.037], [-1.939, -2.561, 17.826], [-6.295, -0.092, 17.85], [-6.278, -9.932, 17.855], [-10.667, -7.452, 17.824], [-6.315, -5.018, 17.836], [-8.483, -1.322, 18.525], [-8.459, -11.174, 18.529], [-4.108, -8.694, 18.507], [-8.494, -6.243, 18.512], [-4.134, -3.77, 18.488], [-8.497, -3.786, 19.23], [-4.119, -1.328, 19.295], [-4.102, -11.163, 19.234], [-8.477, -8.705, 19.22], [-4.134, -6.23, 19.218], [-1.961, -5.0, 19.996], [-6.306, -2.548, 20.017], [-1.938, -0.097, 20.0], [-10.638, -9.931, 20.016], [-6.309, -7.471, 20.016], [-10.663, -7.462, 20.729], [-6.311, -5.005, 20.722], [-1.95, -2.553, 20.765], [-6.289, -0.086, 20.743], [-6.291, -9.938, 20.736], [-8.493, -6.23, 21.403], [-4.143, -3.779, 21.449], [-8.468, -1.331, 21.4], [-8.462, -11.177, 21.458], [-4.12, -8.701, 21.382], [-8.484, -3.786, 22.212], [-4.128, -1.329, 22.253], [-4.091, -11.173, 22.152], [-8.478, -8.707, 22.126], [-4.14, -6.239, 22.17]]}, "structure_relaxed_in_r2scan": {"lattice_angstrom": [[-8.716, 0.0, 0.0], [-4.358, -12.304, 0.0], [0.285, -1.185, 38.938]], "species": ["Ti", "Ti", "Ti", "Ti", "Ti", "Ge", "Ge", "Ge", "Ge", "Ge", "Ge", "Ge", "Ge", "Ge", "Ge", "Ti", "Ti", "Ti", "Ti", "Ti", "Ge", "Ge", "Ge", "Ga", "Sb", "Sb", "Ga", "Sb", "Ga", "Ga", "Sb", "Sb", "Sb", "Al", "Al", "Sb", "Al", "Sb", "Al", "Ga", "Ga", "Ga", "Sb", "Sb", "Sb", "Ga", "Sb", "Sb", "Al", "Sb", "Al", "Sb", "Al", "Sb", "Al", "Ga", "Sb", "Ga", "Sb", "Ga", "Sb", "Ga", "Sb", "Sb", "Al", "Sb", "Al", "Sb", "Al", "Sb", "Al", "Ga", "Sb", "Ga", "Sb", "Ga", "Sb", "Ga", "Sb", "Sb", "Al", "Sb", "Al", "Sb", "Al", "Sb", "Al", "Ga", "Sb", "Ga", "Sb", "Ga", "Sb", "Ga", "Sb", "Sb", "Al", "Sb", "Sb", "Al", "Al", "Sb", "Al", "Ga", "Ga", "Sb", "Ga", "Sb", "Ga", "Sb", "Sb", "Sb", "Al", "Sb", "Sb", "Al", "Sb", "Al", "Al", "Ga", "Ge", "Ge", "Ge", "Ge", "Ti", "Ti", "Ti", "Ti", "Ti", "Ge", "Ge", "Ge", "Ge", "Ge", "Ge", "Ge", "Ge", "Ge", "Ge", "Ti", "Ti", "Ti", "Ti", "Ti", "Ge", "Ge", "Ge", "Ge", "Ge", "Ge", "Ge", "Ge", "Ge", "Ge", "Ti", "Ti", "Ti", "Ti", "Ti", "Ge", "Ge", "Ge", "Ge", "Ge", "Ge", "Ge", "Ge", "Ge", "Ge", "Ti", "Ti", "Ti", "Ti", "Ti", "Ge", "Ge", "Ge", "Ge", "Ge", "Ge", "Ge", "Ge", "Ge", "Ge"], "cartesian_positions_angstrom": [[-6.559, -11.225, -16.144], [-2.254, -3.788, -16.116], [-6.62, -1.351, -16.031], [-10.936, -8.738, -16.038], [-6.612, -6.276, -16.011], [-6.573, -3.797, -15.32], [-2.232, -6.217, -15.339], [-10.899, -11.197, -15.266], [-2.234, -1.352, -15.268], [-6.584, -8.82, -15.288], [-4.364, -7.549, -14.782], [-0.058, -0.103, -14.709], [-8.802, -5.009, -14.637], [-8.687, -10.029, -14.481], [-4.339, -2.588, -14.444], [-8.762, -7.518, -14.141], [-4.342, -9.976, -13.914], [-4.515, -5.073, -13.941], [-8.789, -2.562, -13.896], [-4.451, -0.104, -13.581], [-6.594, -1.478, -13.244], [-6.484, -6.755, -13.249], [-10.978, -8.47, -13.214], [-2.31, -1.391, -12.61], [-6.56, -10.722, -12.278], [-2.294, -4.196, -12.19], [-4.011, -6.857, -12.111], [-6.668, -4.061, -12.114], [-8.865, -5.839, -12.026], [-8.732, -0.125, -11.994], [-10.792, -10.903, -11.978], [-4.318, -1.296, -9.994], [-8.73, -7.609, -9.878], [-6.635, -9.313, -9.929], [-10.817, -9.299, -9.753], [-4.363, -7.88, -9.727], [-2.295, -3.014, -9.76], [-8.73, -1.535, -9.692], [-6.411, -2.909, -9.712], [-8.703, -6.171, -7.645], [-4.324, -0.028, -7.652], [-4.354, -6.168, -7.64], [-6.567, -10.736, -7.645], [-6.522, -4.617, -7.651], [-2.177, -4.636, -7.639], [-4.378, -12.24, -7.588], [-10.854, -10.807, -7.578], [-8.716, -7.684, -5.448], [-10.896, -9.228, -5.448], [-4.358, -7.684, -5.448], [-6.537, -9.228, -5.448], [-4.358, -1.532, -5.448], [-6.537, -3.076, -5.448], [-8.716, -1.532, -5.448], [-2.179, -3.076, -5.448], [-8.716, -6.152, -3.269], [-10.896, -10.772, -3.269], [-4.358, -6.152, -3.269], [-6.537, -10.772, -3.269], [-4.358, 0.0, -3.269], [-6.537, -4.62, -3.269], [0.0, 0.0, -3.269], [-2.179, -4.62, -3.269], [-8.716, -7.684, -1.09], [-10.896, -9.228, -1.09], [-4.358, -7.684, -1.09], [-6.537, -9.228, -1.09], [-4.358, -1.532, -1.09], [-6.537, -3.076, -1.09], [-8.716, -1.532, -1.09], [-2.179, -3.076, -1.09], [-8.716, -6.152, 1.09], [-10.896, -10.772, 1.09], [-4.358, -6.152, 1.09], [-6.537, -10.772, 1.09], [-4.358, 0.0, 1.09], [-6.537, -4.62, 1.09], [0.0, 0.0, 1.09], [-2.179, -4.62, 1.09], [-8.716, -7.684, 3.269], [-10.896, -9.228, 3.269], [-4.358, -7.684, 3.269], [-6.537, -9.228, 3.269], [-4.358, -1.532, 3.269], [-6.537, -3.076, 3.269], [-8.716, -1.532, 3.269], [-2.179, -3.076, 3.269], [-8.716, -6.152, 5.448], [-10.896, -10.772, 5.448], [-4.358, -6.152, 5.448], [-6.537, -10.772, 5.448], [-4.358, 0.0, 5.448], [-6.537, -4.62, 5.448], [0.0, 0.0, 5.448], [-2.179, -4.62, 5.448], [-4.351, -7.741, 7.568], [-6.506, -3.016, 7.582], [-4.331, -1.529, 7.593], [-8.728, -1.556, 7.615], [-10.875, -9.241, 7.611], [-2.191, -3.101, 7.634], [-8.718, -7.686, 7.663], [-6.552, -9.273, 7.683], [-4.398, -6.144, 9.653], [-8.762, -5.954, 9.684], [-6.505, -4.566, 9.744], [-8.702, -0.033, 9.778], [-10.861, -10.827, 9.745], [-4.399, -0.17, 9.866], [-6.587, -10.876, 9.874], [-2.256, -4.495, 9.895], [-4.545, -7.901, 11.697], [-11.145, -9.492, 12.018], [-4.482, -1.649, 12.155], [-8.602, -1.219, 12.232], [-2.132, -2.97, 12.281], [-8.604, -6.362, 12.381], [-6.253, -4.65, 12.432], [-6.336, -9.966, 12.416], [-8.67, -11.465, 13.107], [-4.136, -5.874, 13.414], [-8.506, -8.818, 13.455], [-8.512, -3.76, 13.501], [-4.036, -11.058, 13.571], [-6.308, -7.418, 14.133], [-1.865, -0.011, 14.189], [-6.401, -2.556, 14.216], [-1.89, -4.98, 14.295], [-10.558, -9.987, 14.488], [-10.714, -7.456, 14.794], [-6.252, -0.165, 14.96], [-2.087, -2.452, 14.931], [-6.239, -9.881, 15.085], [-6.303, -5.003, 15.084], [-4.163, -3.714, 15.566], [-4.076, -8.67, 15.598], [-8.506, -1.298, 15.637], [-8.526, -6.258, 15.637], [-8.41, -11.239, 15.674], [-4.149, -6.208, 16.324], [-8.48, -8.713, 16.292], [-8.54, -3.763, 16.263], [-4.091, -11.161, 16.35], [-4.129, -1.33, 16.508], [-1.975, -4.995, 17.072], [-6.35, -2.549, 17.099], [-1.906, -0.089, 17.096], [-10.652, -9.915, 17.163], [-6.304, -7.481, 17.072], [-1.938, -2.543, 17.842], [-6.29, -0.09, 17.84], [-6.29, -9.942, 17.885], [-10.673, -7.441, 17.792], [-6.313, -5.018, 17.836], [-8.479, -1.312, 18.537], [-8.464, -11.18, 18.534], [-4.118, -8.689, 18.488], [-8.494, -6.242, 18.515], [-4.134, -3.763, 18.468], [-8.482, -3.78, 19.22], [-4.121, -1.326, 19.309], [-4.108, -11.156, 19.241], [-8.493, -8.704, 19.211], [-4.132, -6.223, 19.245], [-1.951, -4.992, 19.984], [-6.303, -2.546, 20.034], [-1.94, -0.101, 19.995], [-10.652, -9.924, 20.036], [-6.314, -7.477, 20.001], [-10.677, -7.45, 20.739], [-6.304, -5.005, 20.723], [-1.957, -2.547, 20.808], [-6.287, -0.081, 20.741], [-6.299, -9.953, 20.758], [-8.485, -6.237, 21.419], [-4.148, -3.772, 21.466], [-8.466, -1.323, 21.413], [-8.472, -11.179, 21.458], [-4.131, -8.701, 21.392], [-8.485, -3.787, 22.152], [-4.132, -1.324, 22.241], [-4.084, -11.18, 22.154], [-8.467, -8.72, 22.112], [-4.153, -6.229, 22.133]]}}, {"contact_face": "(010)", "contact_strains_percent": [-0.3, -2.3], "area_angstrom2": 107.2, "formula": "Al24Ga26Ge56Sb48Ti30", "electron_barrier_eV": 0.43, "hole_barrier_eV": 0.41, "interface_energy_J_per_m2": 1.05, "rough_electron_barriers_at_the_semiconductors_upper_and_lower_faces_from_the_field_in_its_middle_eV": [0.3, 0.57], "k_mesh": [4, 2, 1], "largest_force_eV_per_angstrom": 0.117, "relaxation_settled": true, "thickest_mixed_layer_angstrom": 0.2, "contact_atoms": 86, "contact_atoms_over_3.6_angstrom_from_the_semiconductors": 52, "structure_from_the_learned_potential": {"lattice_angstrom": [[-8.716, 0.0, 0.0], [-4.358, -12.304, 0.0], [-2.602, 3.339, 39.098]], "species": ["Ti", "Ti", "Ti", "Ti", "Ti", "Ge", "Ge", "Ge", "Ge", "Ge", "Ge", "Ge", "Ge", "Ge", "Ge", "Ti", "Ti", "Ti", "Ti", "Ti", "Ge", "Ge", "Ge", "Sb", "Sb", "Ga", "Ga", "Ga", "Sb", "Ga", "Sb", "Sb", "Al", "Sb", "Al", "Sb", "Al", "Al", "Sb", "Sb", "Ga", "Ga", "Sb", "Ga", "Sb", "Sb", "Ga", "Sb", "Al", "Sb", "Al", "Sb", "Al", "Sb", "Al", "Ga", "Sb", "Ga", "Sb", "Ga", "Sb", "Ga", "Sb", "Sb", "Al", "Sb", "Al", "Sb", "Al", "Sb", "Al", "Ga", "Sb", "Ga", "Sb", "Ga", "Sb", "Ga", "Sb", "Sb", "Al", "Sb", "Al", "Sb", "Al", "Sb", "Al", "Ga", "Sb", "Ga", "Sb", "Ga", "Sb", "Ga", "Sb", "Sb", "Sb", "Al", "Al", "Sb", "Al", "Al", "Sb", "Ga", "Ga", "Sb", "Ga", "Sb", "Ga", "Sb", "Sb", "Sb", "Al", "Sb", "Al", "Sb", "Al", "Sb", "Al", "Ga", "Ge", "Ge", "Ga", "Ge", "Ge", "Ti", "Ti", "Ti", "Ti", "Ti", "Ge", "Ge", "Ge", "Ge", "Ge", "Ge", "Ge", "Ge", "Ge", "Ti", "Ti", "Ti", "Ti", "Ti", "Ge", "Ge", "Ge", "Ge", "Ge", "Ge", "Ge", "Ge", "Ge", "Ge", "Ti", "Ti", "Ti", "Ti", "Ti", "Ge", "Ge", "Ge", "Ge", "Ge", "Ge", "Ge", "Ge", "Ge", "Ge", "Ti", "Ti", "Ti", "Ti", "Ti", "Ge", "Ge", "Ge", "Ge", "Ge", "Ge", "Ge", "Ge", "Ge", "Ge"], "cartesian_positions_angstrom": [[-2.133, -4.968, -16.218], [-10.837, -9.829, -16.153], [-2.114, 0.058, -16.207], [-6.471, -7.39, -16.152], [-6.478, -2.454, -16.149], [-4.184, -1.345, -15.418], [-8.669, -3.702, -15.486], [-8.687, -8.602, -15.309], [-4.277, -6.16, -15.269], [-4.24, -11.081, -15.255], [-6.466, -9.86, -15.0], [-6.491, -4.903, -14.932], [-10.728, -12.297, -14.789], [-10.839, -7.388, -14.564], [-1.947, -3.01, -14.192], [-8.642, -1.275, -14.174], [-8.654, -6.056, -14.035], [-4.38, -3.73, -14.018], [-8.59, -11.054, -14.02], [-4.349, -8.63, -14.006], [-2.292, -0.488, -13.518], [-6.622, -7.53, -13.35], [-6.442, -2.311, -13.298], [-2.028, -4.758, -12.111], [-10.79, -9.95, -12.344], [-4.246, -6.395, -12.33], [-4.648, -0.776, -12.332], [-4.257, -11.702, -12.3], [-6.54, -10.076, -12.103], [-9.264, -7.589, -12.083], [-6.585, -4.787, -12.041], [-8.694, -1.362, -10.048], [-2.052, -3.08, -9.94], [-4.331, -1.659, -9.837], [-6.618, -3.062, -9.837], [-4.298, -7.564, -9.808], [-10.927, -9.246, -9.722], [-6.486, -9.074, -9.613], [-8.752, -7.761, -9.476], [-2.181, -4.524, -7.665], [-8.719, -0.106, -7.686], [-4.361, -0.024, -7.672], [-6.534, -4.573, -7.634], [-4.337, -6.104, -7.614], [-6.502, -10.822, -7.619], [-10.935, -10.844, -7.609], [-8.737, -6.02, -7.516], [-8.716, -7.684, -5.448], [-10.896, -9.228, -5.448], [-4.358, -7.684, -5.448], [-6.537, -9.228, -5.448], [-4.358, -1.532, -5.448], [-6.537, -3.076, -5.448], [-8.716, -1.532, -5.448], [-2.179, -3.076, -5.448], [-8.716, -6.152, -3.269], [-10.896, -10.772, -3.269], [-4.358, -6.152, -3.269], [-6.537, -10.772, -3.269], [-4.358, 0.0, -3.269], [-6.537, -4.62, -3.269], [0.0, 0.0, -3.269], [-2.179, -4.62, -3.269], [-8.716, -7.684, -1.09], [-10.896, -9.228, -1.09], [-4.358, -7.684, -1.09], [-6.537, -9.228, -1.09], [-4.358, -1.532, -1.09], [-6.537, -3.076, -1.09], [-8.716, -1.532, -1.09], [-2.179, -3.076, -1.09], [-8.716, -6.152, 1.09], [-10.896, -10.772, 1.09], [-4.358, -6.152, 1.09], [-6.537, -10.772, 1.09], [-4.358, 0.0, 1.09], [-6.537, -4.62, 1.09], [0.0, 0.0, 1.09], [-2.179, -4.62, 1.09], [-8.716, -7.684, 3.269], [-10.896, -9.228, 3.269], [-4.358, -7.684, 3.269], [-6.537, -9.228, 3.269], [-4.358, -1.532, 3.269], [-6.537, -3.076, 3.269], [-8.716, -1.532, 3.269], [-2.179, -3.076, 3.269], [-8.716, -6.152, 5.448], [-10.896, -10.772, 5.448], [-4.358, -6.152, 5.448], [-6.537, -10.772, 5.448], [-4.358, 0.0, 5.448], [-6.537, -4.62, 5.448], [0.0, 0.0, 5.448], [-2.179, -4.62, 5.448], [-8.701, -1.636, 7.537], [-4.375, -1.538, 7.578], [-2.21, -3.068, 7.596], [-6.522, -9.219, 7.62], [-4.36, -7.672, 7.633], [-6.52, -3.114, 7.628], [-10.908, -9.24, 7.677], [-8.715, -7.694, 7.704], [-8.728, -12.259, 9.699], [-8.704, -0.176, 9.702], [-6.46, -10.856, 9.721], [-4.396, -6.04, 9.732], [-2.199, -4.564, 9.787], [-8.736, -6.067, 9.845], [-10.958, -10.82, 9.893], [-6.574, -4.491, 9.898], [-4.247, -1.713, 11.715], [-5.207, -10.081, 11.924], [-4.646, -7.51, 11.922], [-2.159, -3.37, 12.184], [-8.946, -1.383, 12.177], [-6.668, -2.954, 12.236], [-8.861, -6.644, 12.499], [-11.308, -10.152, 12.553], [-8.998, -11.534, 13.064], [-6.727, -5.164, 13.599], [-11.193, -7.592, 13.582], [-6.856, -0.353, 13.756], [-6.904, -10.157, 13.749], [-2.719, -4.763, 14.364], [-4.73, -11.442, 14.294], [-9.127, -9.032, 14.289], [-8.972, -4.064, 14.289], [-4.701, -1.626, 14.443], [-4.713, -6.462, 14.447], [-2.53, -0.396, 14.938], [-6.868, -2.8, 15.099], [-6.99, -7.671, 15.018], [-11.305, -10.24, 15.224], [-4.787, -8.956, 15.579], [-9.083, -1.595, 15.634], [-9.083, -11.488, 15.769], [-9.204, -6.391, 15.684], [-4.696, -4.036, 15.731], [-6.902, -5.282, 16.438], [-11.257, -7.789, 16.414], [-2.536, -2.778, 16.486], [-6.913, -10.223, 16.496], [-6.939, -0.371, 16.541], [-4.686, -6.516, 17.164], [-9.074, -8.954, 17.151], [-4.742, -11.416, 17.178], [-4.724, -1.579, 17.253], [-9.094, -4.054, 17.151], [-2.536, -5.283, 17.858], [-6.905, -7.743, 17.824], [-11.269, -10.187, 17.916], [-2.537, -0.35, 17.863], [-6.908, -2.836, 17.88], [-9.082, -6.508, 18.604], [-4.74, -8.965, 18.616], [-9.091, -11.428, 18.641], [-9.078, -1.588, 18.604], [-4.707, -4.054, 18.6], [-11.266, -7.733, 19.31], [-6.908, -10.2, 19.34], [-6.91, -0.36, 19.355], [-2.542, -2.819, 19.33], [-6.892, -5.282, 19.314], [-4.724, -6.507, 20.057], [-9.082, -8.972, 20.055], [-4.733, -11.427, 20.091], [-4.722, -1.605, 20.072], [-9.079, -4.053, 20.047], [-6.894, -7.733, 20.778], [-11.255, -10.201, 20.796], [-2.558, -0.356, 20.798], [-6.903, -2.827, 20.792], [-2.55, -5.278, 20.776], [-4.727, -8.963, 21.537], [-9.087, -11.433, 21.534], [-9.092, -1.607, 21.482], [-4.731, -4.063, 21.571], [-9.083, -6.503, 21.458], [-11.277, -7.736, 22.198], [-6.931, -10.184, 22.214], [-6.896, -0.374, 22.225], [-2.553, -2.869, 22.214], [-6.897, -5.277, 22.22]]}, "structure_relaxed_in_r2scan": {"lattice_angstrom": [[-8.716, 0.0, 0.0], [-4.358, -12.304, 0.0], [-2.607, 3.371, 39.111]], "species": ["Ti", "Ti", "Ti", "Ti", "Ti", "Ge", "Ge", "Ge", "Ge", "Ge", "Ge", "Ge", "Ge", "Ge", "Ge", "Ti", "Ti", "Ti", "Ti", "Ti", "Ge", "Ge", "Ge", "Sb", "Sb", "Ga", "Ga", "Ga", "Sb", "Ga", "Sb", "Sb", "Al", "Sb", "Al", "Sb", "Al", "Al", "Sb", "Sb", "Ga", "Ga", "Sb", "Ga", "Sb", "Sb", "Ga", "Sb", "Al", "Sb", "Al", "Sb", "Al", "Sb", "Al", "Ga", "Sb", "Ga", "Sb", "Ga", "Sb", "Ga", "Sb", "Sb", "Al", "Sb", "Al", "Sb", "Al", "Sb", "Al", "Ga", "Sb", "Ga", "Sb", "Ga", "Sb", "Ga", "Sb", "Sb", "Al", "Sb", "Al", "Sb", "Al", "Sb", "Al", "Ga", "Sb", "Ga", "Sb", "Ga", "Sb", "Ga", "Sb", "Sb", "Sb", "Al", "Al", "Sb", "Al", "Al", "Sb", "Ga", "Ga", "Sb", "Ga", "Sb", "Ga", "Sb", "Sb", "Sb", "Al", "Sb", "Al", "Sb", "Al", "Sb", "Al", "Ga", "Ge", "Ge", "Ga", "Ge", "Ge", "Ti", "Ti", "Ti", "Ti", "Ti", "Ge", "Ge", "Ge", "Ge", "Ge", "Ge", "Ge", "Ge", "Ge", "Ti", "Ti", "Ti", "Ti", "Ti", "Ge", "Ge", "Ge", "Ge", "Ge", "Ge", "Ge", "Ge", "Ge", "Ge", "Ti", "Ti", "Ti", "Ti", "Ti", "Ge", "Ge", "Ge", "Ge", "Ge", "Ge", "Ge", "Ge", "Ge", "Ge", "Ti", "Ti", "Ti", "Ti", "Ti", "Ge", "Ge", "Ge", "Ge", "Ge", "Ge", "Ge", "Ge", "Ge", "Ge"], "cartesian_positions_angstrom": [[-2.129, -4.979, -16.196], [-10.829, -9.857, -16.121], [-2.087, 0.041, -16.161], [-6.463, -7.394, -16.066], [-6.463, -2.478, -16.11], [-4.186, -1.362, -15.4], [-8.68, -3.711, -15.46], [-8.708, -8.607, -15.37], [-4.259, -6.171, -15.332], [-4.238, -11.09, -15.291], [-6.471, -9.869, -14.955], [-6.475, -4.905, -14.915], [-10.741, -12.31, -14.808], [-10.843, -7.367, -14.498], [-1.989, -3.016, -14.192], [-8.67, -1.282, -14.174], [-8.624, -6.087, -14.027], [-4.392, -3.762, -13.998], [-8.613, -11.065, -14.023], [-4.311, -8.645, -14.017], [-2.317, -0.508, -13.524], [-6.544, -7.529, -13.312], [-6.438, -2.274, -13.287], [-1.939, -4.782, -12.129], [-10.77, -10.013, -12.305], [-4.23, -6.367, -12.292], [-4.729, -0.625, -12.262], [-4.276, -11.701, -12.355], [-6.569, -10.084, -12.103], [-9.221, -7.629, -12.103], [-6.603, -4.763, -12.038], [-8.698, -1.337, -10.042], [-2.049, -3.08, -9.962], [-4.337, -1.651, -9.847], [-6.624, -3.048, -9.834], [-4.292, -7.569, -9.803], [-10.929, -9.276, -9.709], [-6.492, -9.07, -9.603], [-8.772, -7.756, -9.496], [-2.178, -4.523, -7.675], [-8.723, -0.111, -7.675], [-4.356, -0.029, -7.672], [-6.542, -4.579, -7.637], [-4.338, -6.089, -7.614], [-6.5, -10.828, -7.613], [-10.94, -10.862, -7.593], [-8.741, -6.027, -7.522], [-8.716, -7.684, -5.448], [-10.896, -9.228, -5.448], [-4.358, -7.684, -5.448], [-6.537, -9.228, -5.448], [-4.358, -1.532, -5.448], [-6.537, -3.076, -5.448], [-8.716, -1.532, -5.448], [-2.179, -3.076, -5.448], [-8.716, -6.152, -3.269], [-10.896, -10.772, -3.269], [-4.358, -6.152, -3.269], [-6.537, -10.772, -3.269], [-4.358, 0.0, -3.269], [-6.537, -4.62, -3.269], [0.0, 0.0, -3.269], [-2.179, -4.62, -3.269], [-8.716, -7.684, -1.09], [-10.896, -9.228, -1.09], [-4.358, -7.684, -1.09], [-6.537, -9.228, -1.09], [-4.358, -1.532, -1.09], [-6.537, -3.076, -1.09], [-8.716, -1.532, -1.09], [-2.179, -3.076, -1.09], [-8.716, -6.152, 1.09], [-10.896, -10.772, 1.09], [-4.358, -6.152, 1.09], [-6.537, -10.772, 1.09], [-4.358, 0.0, 1.09], [-6.537, -4.62, 1.09], [0.0, 0.0, 1.09], [-2.179, -4.62, 1.09], [-8.716, -7.684, 3.269], [-10.896, -9.228, 3.269], [-4.358, -7.684, 3.269], [-6.537, -9.228, 3.269], [-4.358, -1.532, 3.269], [-6.537, -3.076, 3.269], [-8.716, -1.532, 3.269], [-2.179, -3.076, 3.269], [-8.716, -6.152, 5.448], [-10.896, -10.772, 5.448], [-4.358, -6.152, 5.448], [-6.537, -10.772, 5.448], [-4.358, 0.0, 5.448], [-6.537, -4.62, 5.448], [0.0, 0.0, 5.448], [-2.179, -4.62, 5.448], [-8.704, -1.629, 7.535], [-4.374, -1.535, 7.571], [-2.21, -3.067, 7.602], [-6.516, -9.236, 7.632], [-4.355, -7.677, 7.629], [-6.523, -3.11, 7.618], [-10.904, -9.261, 7.691], [-8.713, -7.71, 7.693], [-8.715, -12.314, 9.721], [-8.704, -0.21, 9.723], [-6.458, -10.884, 9.742], [-4.403, -6.023, 9.706], [-2.186, -4.593, 9.772], [-8.728, -6.099, 9.832], [-10.943, -10.856, 9.918], [-6.594, -4.495, 9.878], [-4.245, -1.8, 11.715], [-5.239, -10.024, 11.937], [-4.727, -7.442, 11.909], [-2.18, -3.501, 12.214], [-8.98, -1.43, 12.215], [-6.677, -2.993, 12.232], [-8.913, -6.54, 12.516], [-11.337, -10.142, 12.544], [-9.021, -11.502, 13.1], [-6.684, -5.136, 13.63], [-11.222, -7.621, 13.474], [-6.885, -0.348, 13.71], [-6.909, -10.107, 13.757], [-2.64, -4.815, 14.472], [-4.727, -11.427, 14.321], [-9.13, -8.989, 14.308], [-8.946, -4.033, 14.26], [-4.71, -1.584, 14.391], [-4.675, -6.436, 14.458], [-2.529, -0.384, 14.919], [-6.87, -2.748, 15.124], [-6.958, -7.694, 15.027], [-11.282, -10.223, 15.207], [-4.778, -8.958, 15.589], [-9.086, -1.587, 15.666], [-9.066, -11.486, 15.787], [-9.173, -6.414, 15.621], [-4.686, -3.99, 15.719], [-6.906, -5.259, 16.383], [-11.274, -7.748, 16.342], [-2.52, -2.778, 16.474], [-6.919, -10.211, 16.486], [-6.923, -0.362, 16.514], [-4.702, -6.503, 17.187], [-9.088, -8.932, 17.14], [-4.736, -11.405, 17.175], [-4.706, -1.572, 17.263], [-9.09, -4.057, 17.158], [-2.538, -5.274, 17.85], [-6.912, -7.724, 17.841], [-11.262, -10.178, 17.947], [-2.538, -0.331, 17.904], [-6.902, -2.823, 17.903], [-9.082, -6.502, 18.598], [-4.734, -8.952, 18.596], [-9.084, -11.408, 18.664], [-9.073, -1.578, 18.588], [-4.702, -4.041, 18.617], [-11.267, -7.727, 19.307], [-6.906, -10.166, 19.333], [-6.912, -0.344, 19.353], [-2.531, -2.803, 19.327], [-6.89, -5.276, 19.317], [-4.718, -6.517, 20.091], [-9.075, -8.946, 20.089], [-4.733, -11.403, 20.104], [-4.728, -1.586, 20.076], [-9.074, -4.032, 20.077], [-6.892, -7.721, 20.817], [-11.252, -10.182, 20.79], [-2.571, -0.346, 20.808], [-6.896, -2.807, 20.821], [-2.545, -5.264, 20.777], [-4.721, -8.962, 21.567], [-9.092, -11.418, 21.548], [-9.088, -1.574, 21.481], [-4.721, -4.049, 21.547], [-9.084, -6.496, 21.458], [-11.27, -7.743, 22.232], [-6.934, -10.195, 22.219], [-6.893, -0.351, 22.228], [-2.556, -2.834, 22.244], [-6.893, -5.263, 22.232]]}}, {"contact_face": "(001)", "contact_strains_percent": [0.4, -1.6], "area_angstrom2": 107.2, "formula": "Al28Ga24Ge78Sb52Ti41", "electron_barrier_eV": 0.3, "hole_barrier_eV": 0.54, "interface_energy_J_per_m2": 1.19, "rough_electron_barriers_at_the_semiconductors_upper_and_lower_faces_from_the_field_in_its_middle_eV": [0.25, 0.36], "k_mesh": [4, 2, 1], "largest_force_eV_per_angstrom": 0.072, "relaxation_settled": true, "thickest_mixed_layer_angstrom": 0.2, "contact_atoms": 119, "contact_atoms_over_3.6_angstrom_from_the_semiconductors": 90, "structure_from_the_learned_potential": {"lattice_angstrom": [[-8.716, 0.0, 0.0], [-4.358, -12.304, 0.0], [-2.184, 2.142, 46.173]], "species": ["Ge", "Ge", "Ge", "Ge", "Ge", "Ge", "Ge", "Ge", "Ge", "Ge", "Ti", "Ti", "Ti", "Ti", "Ti", "Ge", "Ge", "Ge", "Ti", "Ti", "Ti", "Ti", "Ge", "Ti", "Ge", "Ge", "Ge", "Ge", "Ge", "Al", "Al", "Sb", "Al", "Sb", "Al", "Sb", "Sb", "Sb", "Sb", "Ga", "Sb", "Ga", "Ga", "Sb", "Ga", "Al", "Al", "Sb", "Al", "Al", "Sb", "Sb", "Sb", "Sb", "Sb", "Sb", "Sb", "Ga", "Ga", "Ga", "Ga", "Sb", "Al", "Sb", "Al", "Sb", "Al", "Sb", "Al", "Ga", "Sb", "Ga", "Sb", "Ga", "Sb", "Ga", "Sb", "Sb", "Al", "Sb", "Al", "Sb", "Al", "Sb", "Al", "Ga", "Sb", "Ga", "Sb", "Ga", "Sb", "Ga", "Sb", "Sb", "Al", "Sb", "Al", "Sb", "Al", "Sb", "Al", "Ga", "Sb", "Ga", "Sb", "Ga", "Sb", "Ga", "Sb", "Sb", "Sb", "Al", "Sb", "Sb", "Al", "Al", "Al", "Ga", "Ga", "Ga", "Ga", "Sb", "Sb", "Sb", "Sb", "Sb", "Sb", "Sb", "Sb", "Al", "Al", "Ti", "Al", "Al", "Ge", "Ge", "Ge", "Ge", "Ge", "Ti", "Ti", "Ge", "Ti", "Ti", "Ti", "Ge", "Ge", "Ge", "Ti", "Ti", "Ti", "Ti", "Ge", "Ge", "Ti", "Ge", "Ge", "Ge", "Ge", "Ge", "Ge", "Ge", "Ge", "Ge", "Ge", "Ge", "Ge", "Ge", "Ge", "Ge", "Ge", "Ge", "Ge", "Ti", "Ti", "Ti", "Ti", "Ti", "Ti", "Ti", "Ti", "Ti", "Ti", "Ge", "Ge", "Ge", "Ge", "Ge", "Ge", "Ge", "Ge", "Ge", "Ge", "Ge", "Ge", "Ge", "Ge", "Ge", "Ge", "Ge", "Ge", "Ge", "Ge", "Ti", "Ti", "Ti", "Ti", "Ti", "Ti", "Ti", "Ti", "Ti", "Ti", "Ge", "Ge", "Ge", "Ge", "Ge", "Ge", "Ge", "Ge", "Ge", "Ge"], "cartesian_positions_angstrom": [[-5.418, -0.536, -18.848], [-7.073, -8.107, -18.83], [-5.401, -5.531, -18.798], [-9.871, -8.02, -18.82], [-2.53, -0.638, -18.767], [-7.012, -3.151, -18.739], [-5.501, -10.391, -18.712], [-2.493, -5.583, -18.698], [-1.188, -3.077, -18.668], [-11.357, -10.505, -18.683], [-4.111, -8.004, -18.739], [-8.39, -0.641, -18.697], [-8.439, -10.472, -18.695], [-4.148, -3.086, -18.674], [-8.336, -5.553, -18.612], [-6.369, -1.529, -16.763], [-6.087, -7.193, -16.736], [-11.249, -7.966, -16.698], [-3.952, -0.462, -16.652], [-4.113, -10.23, -16.593], [-3.947, -5.625, -16.571], [-8.545, -8.28, -16.599], [-2.738, -3.03, -16.557], [-8.509, -3.05, -16.506], [-6.854, -10.486, -16.458], [-1.057, -0.396, -16.431], [-6.304, -4.469, -16.387], [-10.215, -10.912, -16.365], [-9.831, -5.66, -16.354], [-6.5, -9.068, -14.361], [-10.746, -9.235, -14.363], [-4.234, -7.536, -14.238], [-6.571, -3.062, -14.178], [-4.354, -1.579, -14.094], [-2.233, -3.233, -14.116], [-8.857, -1.555, -14.053], [-8.705, -7.468, -14.014], [-6.564, -10.682, -12.14], [-10.844, -10.726, -12.093], [-4.34, 0.011, -11.99], [-6.516, -4.617, -11.994], [-4.359, -12.17, -11.947], [-4.373, -6.224, -11.902], [-2.201, -4.696, -11.923], [-8.687, -6.09, -11.767], [-6.535, -9.271, -9.856], [-10.897, -9.25, -9.85], [-8.709, -1.507, -9.832], [-6.514, -3.037, -9.83], [-2.185, -3.038, -9.817], [-4.345, -1.489, -9.791], [-4.368, -7.736, -9.751], [-8.706, -7.737, -9.723], [-6.534, -4.589, -7.649], [-10.895, -10.761, -7.644], [-6.532, -10.767, -7.642], [-2.174, -4.597, -7.644], [-8.713, 0.005, -7.624], [-4.359, -6.133, -7.612], [-4.357, 0.02, -7.605], [-8.711, -6.129, -7.599], [-8.716, -7.684, -5.448], [-10.896, -9.228, -5.448], [-4.358, -7.684, -5.448], [-6.537, -9.228, -5.448], [-4.358, -1.532, -5.448], [-6.537, -3.076, -5.448], [-8.716, -1.532, -5.448], [-2.179, -3.076, -5.448], [-8.716, -6.152, -3.269], [-10.896, -10.772, -3.269], [-4.358, -6.152, -3.269], [-6.537, -10.772, -3.269], [-4.358, 0.0, -3.269], [-6.537, -4.62, -3.269], [0.0, 0.0, -3.269], [-2.179, -4.62, -3.269], [-8.716, -7.684, -1.09], [-10.896, -9.228, -1.09], [-4.358, -7.684, -1.09], [-6.537, -9.228, -1.09], [-4.358, -1.532, -1.09], [-6.537, -3.076, -1.09], [-8.716, -1.532, -1.09], [-2.179, -3.076, -1.09], [-8.716, -6.152, 1.09], [-10.896, -10.772, 1.09], [-4.358, -6.152, 1.09], [-6.537, -10.772, 1.09], [-4.358, 0.0, 1.09], [-6.537, -4.62, 1.09], [0.0, 0.0, 1.09], [-2.179, -4.62, 1.09], [-8.716, -7.684, 3.269], [-10.896, -9.228, 3.269], [-4.358, -7.684, 3.269], [-6.537, -9.228, 3.269], [-4.358, -1.532, 3.269], [-6.537, -3.076, 3.269], [-8.716, -1.532, 3.269], [-2.179, -3.076, 3.269], [-8.716, -6.152, 5.448], [-10.896, -10.772, 5.448], [-4.358, -6.152, 5.448], [-6.537, -10.772, 5.448], [-4.358, 0.0, 5.448], [-6.537, -4.62, 5.448], [0.0, 0.0, 5.448], [-2.179, -4.62, 5.448], [-4.327, -1.589, 7.567], [-8.72, -7.722, 7.594], [-6.54, -3.048, 7.599], [-4.367, -7.698, 7.605], [-8.732, -1.539, 7.628], [-10.909, -9.228, 7.65], [-6.53, -9.26, 7.649], [-2.16, -3.12, 7.653], [-8.706, -12.273, 9.632], [-8.836, -6.07, 9.642], [-4.319, -6.194, 9.781], [-8.722, -0.004, 9.796], [-6.547, -4.637, 9.798], [-10.882, -10.801, 9.84], [-6.553, -10.758, 9.856], [-2.254, -4.52, 9.933], [-4.455, -1.516, 11.79], [-4.212, -7.963, 11.782], [-8.77, -7.356, 11.983], [-8.64, -1.454, 12.012], [-6.659, -9.156, 12.056], [-6.53, -3.262, 12.22], [-6.221, -6.102, 12.235], [-2.149, -2.984, 12.229], [-10.395, -10.42, 12.456], [-9.737, -12.161, 14.104], [-5.276, -4.642, 14.108], [-6.14, -10.639, 14.2], [-11.7, -9.358, 14.235], [-2.387, -4.612, 14.222], [-8.278, -4.852, 14.263], [-8.501, -9.46, 14.31], [-10.087, -7.082, 14.361], [-12.646, -12.036, 14.38], [-4.152, -2.262, 14.415], [-4.026, -6.909, 14.434], [-6.874, -7.246, 14.424], [-7.068, -2.212, 14.474], [-1.82, -1.069, 14.543], [-8.351, -12.02, 16.405], [-4.04, -4.634, 16.488], [-4.127, -9.586, 16.53], [-8.434, -7.111, 16.484], [-9.979, -9.548, 16.402], [-9.755, -4.545, 16.423], [-8.467, -2.136, 16.564], [-6.887, -4.707, 16.426], [-6.965, -9.564, 16.455], [-11.225, -12.023, 16.511], [-5.486, -7.126, 16.556], [-5.55, -2.153, 16.571], [-2.65, -2.299, 16.576], [-2.641, -7.085, 16.623], [-5.407, -11.982, 16.627], [-7.712, -8.332, 18.682], [-3.326, -5.816, 18.727], [-7.672, -3.44, 18.667], [-3.328, -0.904, 18.672], [-12.012, -10.79, 18.69], [-9.136, -10.776, 18.631], [-4.8, -8.374, 18.725], [-9.153, -5.879, 18.675], [-4.797, -3.421, 18.715], [-0.435, -0.994, 18.756], [-6.249, -0.946, 18.757], [-6.258, -10.772, 18.725], [-10.59, -8.35, 18.722], [-6.247, -5.866, 18.724], [-1.867, -3.426, 18.73], [-6.254, -8.331, 20.867], [-10.589, -5.858, 20.878], [-6.249, -3.403, 20.879], [-1.898, -0.946, 20.886], [-10.585, -10.793, 20.872], [-4.777, -0.957, 20.888], [-4.793, -10.814, 20.88], [-9.141, -8.345, 20.88], [-4.809, -5.894, 20.886], [-9.13, -3.418, 20.887], [-7.71, -10.787, 20.881], [-3.31, -8.311, 20.892], [-7.705, -5.862, 20.882], [-3.321, -3.382, 20.898], [-7.676, -0.937, 20.923], [-5.519, -9.552, 23.049], [-9.859, -7.081, 23.053], [-5.503, -4.618, 23.05], [-1.153, -2.168, 23.071], [-9.851, -12.008, 23.072], [-6.968, -12.024, 23.073], [-11.333, -9.59, 23.069], [-6.969, -7.113, 23.054], [-2.617, -4.655, 23.068], [-6.961, -2.195, 23.093], [-4.058, -2.174, 23.102], [-12.786, -12.018, 23.085], [-8.418, -9.557, 23.083], [-4.072, -7.102, 23.069], [-8.43, -4.638, 23.082], [-4.089, -9.535, 25.217], [-8.42, -7.112, 25.208], [-4.069, -4.632, 25.21], [-8.43, -2.175, 25.247], [-8.404, -12.032, 25.241], [-2.602, -2.185, 25.304], [-11.333, -12.071, 25.247], [-6.958, -9.57, 25.269], [-2.621, -7.154, 25.223], [-6.967, -4.68, 25.226], [-5.518, -11.996, 25.267], [-9.848, -9.542, 25.263], [-5.522, -7.09, 25.252], [-9.874, -4.58, 25.27], [-5.491, -2.172, 25.308]]}, "structure_relaxed_in_r2scan": {"lattice_angstrom": [[-8.716, 0.0, 0.0], [-4.358, -12.304, 0.0], [-2.19, 2.237, 46.249]], "species": ["Ge", "Ge", "Ge", "Ge", "Ge", "Ge", "Ge", "Ge", "Ge", "Ge", "Ti", "Ti", "Ti", "Ti", "Ti", "Ge", "Ge", "Ge", "Ti", "Ti", "Ti", "Ti", "Ge", "Ti", "Ge", "Ge", "Ge", "Ge", "Ge", "Al", "Al", "Sb", "Al", "Sb", "Al", "Sb", "Sb", "Sb", "Sb", "Ga", "Sb", "Ga", "Ga", "Sb", "Ga", "Al", "Al", "Sb", "Al", "Al", "Sb", "Sb", "Sb", "Sb", "Sb", "Sb", "Sb", "Ga", "Ga", "Ga", "Ga", "Sb", "Al", "Sb", "Al", "Sb", "Al", "Sb", "Al", "Ga", "Sb", "Ga", "Sb", "Ga", "Sb", "Ga", "Sb", "Sb", "Al", "Sb", "Al", "Sb", "Al", "Sb", "Al", "Ga", "Sb", "Ga", "Sb", "Ga", "Sb", "Ga", "Sb", "Sb", "Al", "Sb", "Al", "Sb", "Al", "Sb", "Al", "Ga", "Sb", "Ga", "Sb", "Ga", "Sb", "Ga", "Sb", "Sb", "Sb", "Al", "Sb", "Sb", "Al", "Al", "Al", "Ga", "Ga", "Ga", "Ga", "Sb", "Sb", "Sb", "Sb", "Sb", "Sb", "Sb", "Sb", "Al", "Al", "Ti", "Al", "Al", "Ge", "Ge", "Ge", "Ge", "Ge", "Ti", "Ti", "Ge", "Ti", "Ti", "Ti", "Ge", "Ge", "Ge", "Ti", "Ti", "Ti", "Ti", "Ge", "Ge", "Ti", "Ge", "Ge", "Ge", "Ge", "Ge", "Ge", "Ge", "Ge", "Ge", "Ge", "Ge", "Ge", "Ge", "Ge", "Ge", "Ge", "Ge", "Ge", "Ti", "Ti", "Ti", "Ti", "Ti", "Ti", "Ti", "Ti", "Ti", "Ti", "Ge", "Ge", "Ge", "Ge", "Ge", "Ge", "Ge", "Ge", "Ge", "Ge", "Ge", "Ge", "Ge", "Ge", "Ge", "Ge", "Ge", "Ge", "Ge", "Ge", "Ti", "Ti", "Ti", "Ti", "Ti", "Ti", "Ti", "Ti", "Ti", "Ti", "Ge", "Ge", "Ge", "Ge", "Ge", "Ge", "Ge", "Ge", "Ge", "Ge"], "cartesian_positions_angstrom": [[-5.53, -0.763, -18.746], [-6.99, -8.224, -18.802], [-5.419, -5.597, -18.845], [-9.868, -8.101, -18.844], [-2.599, -0.734, -18.817], [-6.937, -3.155, -18.674], [-5.484, -10.494, -18.739], [-2.468, -5.667, -18.748], [-1.179, -3.157, -18.671], [-11.254, -10.566, -18.739], [-4.097, -8.089, -18.77], [-8.422, -0.695, -18.759], [-8.446, -10.595, -18.66], [-4.116, -3.193, -18.725], [-8.333, -5.662, -18.68], [-6.895, -0.798, -16.608], [-6.248, -6.96, -16.751], [-11.293, -7.989, -16.723], [-3.97, -0.539, -16.687], [-3.998, -10.458, -16.684], [-3.928, -5.667, -16.626], [-8.546, -8.219, -16.624], [-2.809, -3.094, -16.544], [-8.516, -3.036, -16.524], [-6.794, -10.504, -16.491], [-1.173, -0.572, -16.495], [-6.133, -4.241, -16.431], [-10.065, -10.827, -16.323], [-9.737, -5.697, -16.46], [-6.458, -9.061, -14.406], [-10.731, -9.28, -14.367], [-4.198, -7.529, -14.271], [-6.571, -2.986, -14.235], [-4.406, -1.434, -14.059], [-2.352, -3.117, -14.072], [-8.884, -1.573, -14.011], [-8.69, -7.546, -13.991], [-6.533, -10.665, -12.149], [-10.877, -10.706, -12.052], [-4.348, 0.092, -11.93], [-6.484, -4.603, -12.05], [-4.358, -12.181, -11.901], [-4.35, -6.224, -11.923], [-2.194, -4.687, -11.943], [-8.664, -6.071, -11.798], [-6.528, -9.255, -9.855], [-10.904, -9.221, -9.823], [-8.707, -1.521, -9.809], [-6.504, -3.054, -9.855], [-2.186, -3.053, -9.821], [-4.341, -1.484, -9.791], [-4.371, -7.703, -9.746], [-8.702, -7.711, -9.742], [-6.533, -4.593, -7.65], [-10.893, -10.769, -7.636], [-6.533, -10.772, -7.645], [-2.174, -4.608, -7.637], [-8.712, 0.003, -7.621], [-4.36, -6.13, -7.607], [-4.354, 0.012, -7.606], [-8.706, -6.136, -7.606], [-8.716, -7.684, -5.448], [-10.896, -9.228, -5.448], [-4.358, -7.684, -5.448], [-6.537, -9.228, -5.448], [-4.358, -1.532, -5.448], [-6.537, -3.076, -5.448], [-8.716, -1.532, -5.448], [-2.179, -3.076, -5.448], [-8.716, -6.152, -3.269], [-10.896, -10.772, -3.269], [-4.358, -6.152, -3.269], [-6.537, -10.772, -3.269], [-4.358, 0.0, -3.269], [-6.537, -4.62, -3.269], [0.0, 0.0, -3.269], [-2.179, -4.62, -3.269], [-8.716, -7.684, -1.09], [-10.896, -9.228, -1.09], [-4.358, -7.684, -1.09], [-6.537, -9.228, -1.09], [-4.358, -1.532, -1.09], [-6.537, -3.076, -1.09], [-8.716, -1.532, -1.09], [-2.179, -3.076, -1.09], [-8.716, -6.152, 1.09], [-10.896, -10.772, 1.09], [-4.358, -6.152, 1.09], [-6.537, -10.772, 1.09], [-4.358, 0.0, 1.09], [-6.537, -4.62, 1.09], [0.0, 0.0, 1.09], [-2.179, -4.62, 1.09], [-8.716, -7.684, 3.269], [-10.896, -9.228, 3.269], [-4.358, -7.684, 3.269], [-6.537, -9.228, 3.269], [-4.358, -1.532, 3.269], [-6.537, -3.076, 3.269], [-8.716, -1.532, 3.269], [-2.179, -3.076, 3.269], [-8.716, -6.152, 5.448], [-10.896, -10.772, 5.448], [-4.358, -6.152, 5.448], [-6.537, -10.772, 5.448], [-4.358, 0.0, 5.448], [-6.537, -4.62, 5.448], [0.0, 0.0, 5.448], [-2.179, -4.62, 5.448], [-4.33, -1.592, 7.553], [-8.714, -7.712, 7.583], [-6.543, -3.054, 7.615], [-4.36, -7.681, 7.611], [-8.737, -1.546, 7.604], [-10.904, -9.227, 7.662], [-6.525, -9.25, 7.657], [-2.166, -3.128, 7.661], [-8.707, -12.286, 9.613], [-8.848, -6.091, 9.657], [-4.338, -6.183, 9.79], [-8.741, -0.014, 9.759], [-6.562, -4.636, 9.822], [-10.894, -10.832, 9.83], [-6.558, -10.765, 9.856], [-2.252, -4.516, 9.955], [-4.444, -1.566, 11.744], [-4.154, -7.986, 11.765], [-8.682, -7.46, 11.932], [-8.598, -1.423, 11.991], [-6.582, -9.209, 12.077], [-6.524, -3.283, 12.288], [-6.181, -6.144, 12.228], [-2.12, -2.953, 12.251], [-10.412, -10.475, 12.432], [-9.658, -12.134, 14.058], [-5.183, -4.689, 14.085], [-6.121, -10.569, 14.232], [-11.59, -9.391, 14.266], [-2.405, -4.622, 14.183], [-8.274, -4.744, 14.31], [-8.559, -9.431, 14.279], [-10.023, -7.058, 14.352], [-12.644, -12.016, 14.382], [-4.179, -2.242, 14.387], [-4.014, -6.96, 14.4], [-6.926, -7.119, 14.419], [-7.083, -2.167, 14.493], [-1.847, -1.035, 14.51], [-8.376, -12.01, 16.388], [-4.042, -4.627, 16.485], [-4.147, -9.558, 16.493], [-8.438, -7.077, 16.496], [-9.942, -9.547, 16.425], [-9.807, -4.554, 16.421], [-8.486, -2.124, 16.565], [-6.868, -4.658, 16.441], [-6.954, -9.531, 16.444], [-11.21, -12.027, 16.5], [-5.498, -7.119, 16.52], [-5.539, -2.147, 16.573], [-2.633, -2.294, 16.54], [-2.63, -7.062, 16.601], [-5.419, -11.966, 16.631], [-7.718, -8.321, 18.698], [-3.347, -5.833, 18.72], [-7.684, -3.422, 18.672], [-3.329, -0.927, 18.669], [-12.029, -10.799, 18.675], [-9.125, -10.785, 18.659], [-4.786, -8.342, 18.719], [-9.146, -5.856, 18.702], [-4.789, -3.399, 18.726], [-0.432, -0.968, 18.765], [-6.252, -0.938, 18.768], [-6.264, -10.766, 18.736], [-10.593, -8.341, 18.718], [-6.236, -5.867, 18.721], [-1.884, -3.409, 18.739], [-6.249, -8.328, 20.888], [-10.596, -5.856, 20.893], [-6.255, -3.389, 20.898], [-1.893, -0.935, 20.911], [-10.598, -10.789, 20.886], [-4.775, -0.944, 20.915], [-4.783, -10.791, 20.896], [-9.138, -8.336, 20.893], [-4.808, -5.868, 20.899], [-9.134, -3.404, 20.902], [-7.705, -10.78, 20.91], [-3.325, -8.31, 20.896], [-7.708, -5.853, 20.887], [-3.336, -3.389, 20.92], [-7.696, -0.937, 20.946], [-5.522, -9.547, 23.088], [-9.871, -7.09, 23.071], [-5.519, -4.611, 23.071], [-1.16, -2.174, 23.104], [-9.869, -12.011, 23.102], [-6.96, -12.017, 23.108], [-11.338, -9.57, 23.087], [-6.957, -7.097, 23.082], [-2.602, -4.635, 23.091], [-6.961, -2.169, 23.124], [-4.058, -2.17, 23.128], [-12.787, -12.008, 23.112], [-8.426, -9.545, 23.107], [-4.06, -7.089, 23.088], [-8.426, -4.633, 23.095], [-4.072, -9.572, 25.267], [-8.422, -7.104, 25.241], [-4.068, -4.633, 25.234], [-8.439, -2.157, 25.295], [-8.411, -12.027, 25.294], [-2.592, -2.179, 25.344], [-11.324, -12.017, 25.296], [-6.966, -9.561, 25.277], [-2.596, -7.13, 25.272], [-6.967, -4.657, 25.262], [-5.526, -12.027, 25.305], [-9.892, -9.547, 25.309], [-5.515, -7.086, 25.285], [-9.866, -4.636, 25.313], [-5.498, -2.179, 25.335]]}}, {"contact_face": "(001)", "contact_strains_percent": [1.1, -2.3], "area_angstrom2": 107.2, "formula": "Al24Ga24Ge76Sb49Ti41", "electron_barrier_eV": 0.42, "hole_barrier_eV": 0.43, "interface_energy_J_per_m2": 1.25, "k_mesh": [4, 2, 1], "largest_force_eV_per_angstrom": 0.098, "relaxation_settled": true, "thickest_mixed_layer_angstrom": 1.7, "contact_atoms": 117, "contact_atoms_over_3.6_angstrom_from_the_semiconductors": 84, "structure_from_the_learned_potential": {"lattice_angstrom": [[-8.716, 0.0, 0.0], [-4.358, -12.304, 0.0], [3.749, 3.099, 44.101]], "species": ["Ge", "Ge", "Ge", "Ge", "Ge", "Ge", "Ge", "Ge", "Ge", "Ti", "Ge", "Ti", "Ti", "Ti", "Ti", "Ge", "Ge", "Ge", "Ti", "Ti", "Ti", "Ti", "Ge", "Ti", "Ge", "Ga", "Ge", "Ge", "Ge", "Sb", "Ti", "Ga", "Ga", "Ga", "Sb", "Sb", "Sb", "Sb", "Al", "Sb", "Sb", "Sb", "Al", "Al", "Al", "Ga", "Sb", "Ga", "Sb", "Ga", "Ga", "Sb", "Sb", "Sb", "Al", "Sb", "Al", "Sb", "Al", "Sb", "Al", "Ga", "Sb", "Ga", "Sb", "Ga", "Sb", "Ga", "Sb", "Sb", "Al", "Sb", "Al", "Sb", "Al", "Sb", "Al", "Ga", "Sb", "Ga", "Sb", "Ga", "Sb", "Ga", "Sb", "Sb", "Al", "Sb", "Al", "Sb", "Al", "Sb", "Al", "Ga", "Sb", "Ga", "Sb", "Ga", "Sb", "Ga", "Sb", "Sb", "Sb", "Al", "Sb", "Sb", "Al", "Al", "Al", "Ga", "Ga", "Sb", "Ga", "Sb", "Sb", "Ga", "Sb", "Sb", "Al", "Sb", "Sb", "Al", "Al", "Al", "Sb", "Ge", "Ge", "Sb", "Ge", "Ge", "Ti", "Ti", "Ge", "Ti", "Ti", "Ti", "Ge", "Ge", "Ge", "Ti", "Ti", "Ti", "Ti", "Ge", "Ti", "Ge", "Ge", "Ge", "Ge", "Ge", "Ge", "Ge", "Ge", "Ge", "Ge", "Ge", "Ge", "Ge", "Ge", "Ge", "Ge", "Ge", "Ge", "Ge", "Ti", "Ti", "Ti", "Ti", "Ti", "Ge", "Ge", "Ge", "Ge", "Ge", "Ti", "Ti", "Ti", "Ti", "Ti", "Ge", "Ge", "Ge", "Ge", "Ge", "Ge", "Ge", "Ge", "Ge", "Ge", "Ge", "Ge", "Ge", "Ge", "Ge", "Ti", "Ti", "Ti", "Ti", "Ti", "Ge", "Ge", "Ge", "Ge", "Ge", "Ti", "Ti", "Ti", "Ti", "Ti", "Ge", "Ge", "Ge", "Ge", "Ge"], "cartesian_positions_angstrom": [[-9.654, -12.205, -16.548], [-6.849, -2.182, -16.575], [-5.418, -9.637, -16.595], [-6.67, -12.099, -16.55], [-11.016, -9.611, -16.518], [-2.388, -4.62, -16.504], [-9.714, -7.171, -16.479], [-5.472, -4.777, -16.459], [-6.72, -7.133, -16.442], [-3.865, -7.188, -16.532], [-1.0, -2.364, -16.343], [-12.569, -12.075, -16.507], [-3.891, -2.23, -16.516], [-8.253, -9.588, -16.548], [-8.253, -4.69, -16.462], [-3.97, -10.034, -14.535], [-3.848, -4.437, -14.368], [-7.6, -10.89, -14.448], [-6.072, -3.244, -14.437], [-10.325, -11.084, -14.412], [-1.714, -0.888, -14.321], [-10.432, -5.878, -14.35], [-8.105, -7.037, -14.187], [-6.011, -8.517, -14.309], [-7.656, -0.991, -14.255], [-10.264, -8.537, -13.958], [-4.334, -1.343, -14.047], [-3.867, -7.14, -13.9], [-8.382, -4.297, -13.812], [-1.849, -3.282, -12.674], [-6.164, -1.28, -12.17], [-5.679, -7.011, -12.069], [-0.137, -0.274, -12.063], [-8.395, -11.988, -12.084], [-6.357, -4.376, -11.976], [-6.202, -10.417, -11.983], [-10.929, -10.836, -11.716], [-8.68, -7.517, -10.054], [-2.11, -3.096, -9.954], [-4.301, -1.536, -9.835], [-4.402, -7.684, -9.759], [-8.676, -1.514, -9.701], [-10.809, -9.062, -9.724], [-6.514, -3.077, -9.657], [-6.624, -9.121, -9.574], [-8.75, -6.262, -7.722], [-2.152, -4.608, -7.713], [-4.345, -6.12, -7.626], [-10.867, -10.723, -7.63], [-4.387, -0.02, -7.626], [-13.036, -12.234, -7.565], [-6.573, -4.676, -7.573], [-6.562, -10.825, -7.577], [-8.716, -7.684, -5.448], [-10.896, -9.228, -5.448], [-4.358, -7.684, -5.448], [-6.537, -9.228, -5.448], [-4.358, -1.532, -5.448], [-6.537, -3.076, -5.448], [-8.716, -1.532, -5.448], [-2.179, -3.076, -5.448], [-8.716, -6.152, -3.269], [-10.896, -10.772, -3.269], [-4.358, -6.152, -3.269], [-6.537, -10.772, -3.269], [-4.358, 0.0, -3.269], [-6.537, -4.62, -3.269], [0.0, 0.0, -3.269], [-2.179, -4.62, -3.269], [-8.716, -7.684, -1.09], [-10.896, -9.228, -1.09], [-4.358, -7.684, -1.09], [-6.537, -9.228, -1.09], [-4.358, -1.532, -1.09], [-6.537, -3.076, -1.09], [-8.716, -1.532, -1.09], [-2.179, -3.076, -1.09], [-8.716, -6.152, 1.09], [-10.896, -10.772, 1.09], [-4.358, -6.152, 1.09], [-6.537, -10.772, 1.09], [-4.358, 0.0, 1.09], [-6.537, -4.62, 1.09], [0.0, 0.0, 1.09], [-2.179, -4.62, 1.09], [-8.716, -7.684, 3.269], [-10.896, -9.228, 3.269], [-4.358, -7.684, 3.269], [-6.537, -9.228, 3.269], [-4.358, -1.532, 3.269], [-6.537, -3.076, 3.269], [-8.716, -1.532, 3.269], [-2.179, -3.076, 3.269], [-8.716, -6.152, 5.448], [-10.896, -10.772, 5.448], [-4.358, -6.152, 5.448], [-6.537, -10.772, 5.448], [-4.358, 0.0, 5.448], [-6.537, -4.62, 5.448], [0.0, 0.0, 5.448], [-2.179, -4.62, 5.448], [-8.725, -1.573, 7.576], [-4.363, -1.564, 7.623], [-6.538, -3.098, 7.63], [-8.733, -7.665, 7.635], [-4.356, -7.722, 7.627], [-6.57, -9.233, 7.629], [-10.879, -9.238, 7.636], [-2.195, -3.099, 7.644], [-4.363, -12.268, 9.67], [-4.33, -6.1, 9.737], [-6.541, -4.644, 9.806], [-8.771, -6.109, 9.801], [-6.564, -10.806, 9.798], [-10.881, -10.817, 9.81], [-4.372, -0.084, 9.826], [-2.198, -4.529, 9.905], [-8.708, -1.585, 11.74], [-6.571, -9.154, 11.88], [-8.792, -7.628, 11.956], [-4.266, -7.675, 11.929], [-6.565, -3.188, 12.046], [-10.894, -9.388, 12.058], [-2.274, -2.967, 12.135], [-4.508, -1.367, 12.228], [-6.864, -4.77, 14.04], [-6.789, -10.318, 14.068], [-11.98, -11.551, 14.02], [-1.708, -4.031, 14.349], [-3.115, -6.28, 14.334], [-4.493, -8.994, 14.39], [-9.046, -11.555, 14.473], [-10.024, -8.992, 14.468], [-8.859, -1.818, 14.482], [-4.396, -3.937, 14.498], [-8.972, -6.361, 14.506], [-2.434, -0.646, 14.62], [-6.249, -2.09, 14.718], [-6.666, -7.564, 14.666], [-11.038, -7.723, 16.555], [-6.672, -5.278, 16.66], [-6.679, -0.336, 16.634], [-2.312, -2.834, 16.656], [-3.775, -10.237, 16.541], [-6.681, -10.208, 16.653], [-3.838, -5.313, 16.636], [-0.79, -0.324, 16.611], [-9.595, -10.24, 16.654], [-5.114, -7.704, 16.636], [-8.226, -7.8, 16.642], [-3.887, -0.408, 16.68], [-8.142, -2.94, 16.656], [-9.596, -5.263, 16.695], [-5.074, -2.863, 16.77], [-7.395, -1.62, 18.791], [-3.011, -4.071, 18.84], [-7.412, -6.547, 18.804], [-11.763, -8.986, 18.773], [-7.394, -11.447, 18.815], [-1.576, -1.573, 18.797], [-5.976, -4.088, 18.872], [-10.32, -6.543, 18.828], [-5.931, -8.968, 18.804], [-10.332, -11.455, 18.851], [-4.48, -1.588, 18.899], [-8.85, -4.065, 18.881], [-4.498, -6.518, 18.858], [-8.856, -8.993, 18.842], [-4.492, -11.424, 18.825], [-3.761, -2.851, 21.033], [-8.123, -5.313, 21.028], [-3.746, -7.77, 21.013], [-8.113, -10.222, 21.014], [-8.124, -0.382, 20.999], [-6.679, -2.82, 21.025], [-2.311, -5.296, 21.024], [-6.669, -7.752, 21.016], [-11.043, -10.204, 21.006], [-2.322, -0.369, 21.013], [-9.587, -2.808, 21.023], [-5.216, -5.299, 21.051], [-9.596, -7.765, 21.028], [-5.236, -10.209, 21.012], [-5.235, -0.357, 21.045], [-7.402, -4.053, 23.209], [-3.043, -6.517, 23.203], [-7.413, -8.98, 23.196], [-11.777, -11.449, 23.186], [-3.054, -1.598, 23.205], [-1.576, -4.059, 23.204], [-5.941, -6.541, 23.224], [-10.284, -9.021, 23.221], [-5.93, -11.467, 23.204], [-5.942, -1.606, 23.22], [-4.494, -4.052, 23.229], [-8.847, -6.53, 23.209], [-4.493, -8.988, 23.2], [-8.853, -11.44, 23.212], [-8.85, -1.598, 23.217], [-3.763, -5.267, 25.414], [-8.123, -7.769, 25.407], [-3.763, -10.24, 25.385], [-3.78, -0.382, 25.405], [-8.122, -2.811, 25.427], [-6.653, -5.277, 25.379], [-11.029, -7.759, 25.349], [-6.679, -10.219, 25.337], [-6.689, -0.359, 25.377], [-2.322, -2.834, 25.38], [-9.545, -5.291, 25.393], [-5.196, -7.78, 25.412], [-9.626, -10.266, 25.468], [-0.906, -0.395, 25.442], [-5.226, -2.812, 25.446]]}, "structure_relaxed_in_r2scan": {"lattice_angstrom": [[-8.716, 0.0, 0.0], [-4.358, -12.304, 0.0], [3.753, 3.073, 44.16]], "species": ["Ge", "Ge", "Ge", "Ge", "Ge", "Ge", "Ge", "Ge", "Ge", "Ti", "Ge", "Ti", "Ti", "Ti", "Ti", "Ge", "Ge", "Ge", "Ti", "Ti", "Ti", "Ti", "Ge", "Ti", "Ge", "Ga", "Ge", "Ge", "Ge", "Sb", "Ti", "Ga", "Ga", "Ga", "Sb", "Sb", "Sb", "Sb", "Al", "Sb", "Sb", "Sb", "Al", "Al", "Al", "Ga", "Sb", "Ga", "Sb", "Ga", "Ga", "Sb", "Sb", "Sb", "Al", "Sb", "Al", "Sb", "Al", "Sb", "Al", "Ga", "Sb", "Ga", "Sb", "Ga", "Sb", "Ga", "Sb", "Sb", "Al", "Sb", "Al", "Sb", "Al", "Sb", "Al", "Ga", "Sb", "Ga", "Sb", "Ga", "Sb", "Ga", "Sb", "Sb", "Al", "Sb", "Al", "Sb", "Al", "Sb", "Al", "Ga", "Sb", "Ga", "Sb", "Ga", "Sb", "Ga", "Sb", "Sb", "Sb", "Al", "Sb", "Sb", "Al", "Al", "Al", "Ga", "Ga", "Sb", "Ga", "Sb", "Sb", "Ga", "Sb", "Sb", "Al", "Sb", "Sb", "Al", "Al", "Al", "Sb", "Ge", "Ge", "Sb", "Ge", "Ge", "Ti", "Ti", "Ge", "Ti", "Ti", "Ti", "Ge", "Ge", "Ge", "Ti", "Ti", "Ti", "Ti", "Ge", "Ti", "Ge", "Ge", "Ge", "Ge", "Ge", "Ge", "Ge", "Ge", "Ge", "Ge", "Ge", "Ge", "Ge", "Ge", "Ge", "Ge", "Ge", "Ge", "Ge", "Ti", "Ti", "Ti", "Ti", "Ti", "Ge", "Ge", "Ge", "Ge", "Ge", "Ti", "Ti", "Ti", "Ti", "Ti", "Ge", "Ge", "Ge", "Ge", "Ge", "Ge", "Ge", "Ge", "Ge", "Ge", "Ge", "Ge", "Ge", "Ge", "Ge", "Ti", "Ti", "Ti", "Ti", "Ti", "Ge", "Ge", "Ge", "Ge", "Ge", "Ti", "Ti", "Ti", "Ti", "Ti", "Ge", "Ge", "Ge", "Ge", "Ge"], "cartesian_positions_angstrom": [[-9.685, -12.208, -16.536], [-6.845, -2.193, -16.59], [-5.407, -9.616, -16.587], [-6.711, -12.07, -16.537], [-11.023, -9.61, -16.527], [-2.374, -4.571, -16.49], [-9.752, -7.115, -16.508], [-5.442, -4.736, -16.465], [-6.679, -7.101, -16.463], [-3.864, -7.16, -16.55], [-0.966, -2.313, -16.299], [-12.595, -12.047, -16.488], [-3.874, -2.222, -16.541], [-8.257, -9.539, -16.584], [-8.262, -4.658, -16.451], [-3.968, -10.016, -14.496], [-3.822, -4.395, -14.318], [-7.656, -10.805, -14.477], [-6.043, -3.242, -14.439], [-10.302, -11.037, -14.403], [-1.714, -0.777, -14.281], [-10.424, -5.834, -14.368], [-8.097, -7.003, -14.262], [-6.023, -8.497, -14.323], [-7.559, -0.951, -14.293], [-10.245, -8.509, -13.929], [-4.293, -1.377, -14.051], [-3.842, -7.108, -13.935], [-8.384, -4.265, -13.802], [-1.826, -3.206, -12.643], [-6.175, -1.334, -12.194], [-5.614, -7.021, -12.093], [-0.093, -0.333, -12.04], [-8.396, -12.007, -12.126], [-6.39, -4.412, -11.962], [-6.177, -10.458, -12.046], [-10.924, -10.87, -11.731], [-8.691, -7.519, -10.097], [-2.142, -3.104, -9.918], [-4.34, -1.553, -9.806], [-4.41, -7.701, -9.773], [-8.703, -1.541, -9.672], [-10.807, -9.089, -9.734], [-6.53, -3.1, -9.637], [-6.635, -9.15, -9.604], [-8.743, -6.286, -7.732], [-2.152, -4.642, -7.696], [-4.356, -6.131, -7.627], [-10.881, -10.73, -7.624], [-4.398, -0.022, -7.62], [-13.048, -12.239, -7.567], [-6.584, -4.702, -7.554], [-6.574, -10.831, -7.58], [-8.716, -7.684, -5.448], [-10.896, -9.228, -5.448], [-4.358, -7.684, -5.448], [-6.537, -9.228, -5.448], [-4.358, -1.532, -5.448], [-6.537, -3.076, -5.448], [-8.716, -1.532, -5.448], [-2.179, -3.076, -5.448], [-8.716, -6.152, -3.269], [-10.896, -10.772, -3.269], [-4.358, -6.152, -3.269], [-6.537, -10.772, -3.269], [-4.358, 0.0, -3.269], [-6.537, -4.62, -3.269], [0.0, 0.0, -3.269], [-2.179, -4.62, -3.269], [-8.716, -7.684, -1.09], [-10.896, -9.228, -1.09], [-4.358, -7.684, -1.09], [-6.537, -9.228, -1.09], [-4.358, -1.532, -1.09], [-6.537, -3.076, -1.09], [-8.716, -1.532, -1.09], [-2.179, -3.076, -1.09], [-8.716, -6.152, 1.09], [-10.896, -10.772, 1.09], [-4.358, -6.152, 1.09], [-6.537, -10.772, 1.09], [-4.358, 0.0, 1.09], [-6.537, -4.62, 1.09], [0.0, 0.0, 1.09], [-2.179, -4.62, 1.09], [-8.716, -7.684, 3.269], [-10.896, -9.228, 3.269], [-4.358, -7.684, 3.269], [-6.537, -9.228, 3.269], [-4.358, -1.532, 3.269], [-6.537, -3.076, 3.269], [-8.716, -1.532, 3.269], [-2.179, -3.076, 3.269], [-8.716, -6.152, 5.448], [-10.896, -10.772, 5.448], [-4.358, -6.152, 5.448], [-6.537, -10.772, 5.448], [-4.358, 0.0, 5.448], [-6.537, -4.62, 5.448], [0.0, 0.0, 5.448], [-2.179, -4.62, 5.448], [-8.72, -1.55, 7.59], [-4.36, -1.543, 7.608], [-6.531, -3.078, 7.617], [-8.727, -7.658, 7.625], [-4.348, -7.721, 7.612], [-6.564, -9.234, 7.634], [-10.869, -9.239, 7.641], [-2.19, -3.08, 7.638], [-4.348, -12.26, 9.697], [-4.324, -6.101, 9.704], [-6.517, -4.636, 9.772], [-8.742, -6.079, 9.77], [-6.56, -10.805, 9.805], [-10.868, -10.804, 9.828], [-4.37, -0.074, 9.812], [-2.195, -4.532, 9.886], [-8.679, -1.617, 11.738], [-6.603, -9.151, 11.892], [-8.79, -7.561, 11.932], [-4.289, -7.678, 11.888], [-6.559, -3.255, 12.049], [-10.876, -9.305, 12.033], [-2.278, -2.968, 12.105], [-4.524, -1.385, 12.204], [-6.812, -4.824, 14.04], [-6.803, -10.3, 14.075], [-11.988, -11.537, 14.006], [-1.705, -4.05, 14.301], [-3.126, -6.273, 14.355], [-4.477, -8.982, 14.368], [-9.048, -11.6, 14.479], [-10.118, -9.081, 14.448], [-8.888, -1.839, 14.482], [-4.388, -3.897, 14.529], [-8.951, -6.327, 14.503], [-2.415, -0.637, 14.615], [-6.276, -2.008, 14.684], [-6.653, -7.554, 14.654], [-11.018, -7.725, 16.518], [-6.646, -5.273, 16.631], [-6.678, -0.341, 16.629], [-2.346, -2.846, 16.63], [-3.772, -10.244, 16.526], [-6.677, -10.228, 16.637], [-3.814, -5.303, 16.647], [-0.772, -0.36, 16.609], [-9.578, -10.244, 16.641], [-5.096, -7.712, 16.623], [-8.236, -7.78, 16.616], [-3.876, -0.413, 16.68], [-8.163, -2.945, 16.646], [-9.582, -5.259, 16.694], [-5.119, -2.832, 16.737], [-7.412, -1.632, 18.798], [-3.038, -4.056, 18.847], [-7.402, -6.538, 18.792], [-11.751, -8.978, 18.779], [-7.382, -11.459, 18.817], [-1.578, -1.591, 18.799], [-5.961, -4.074, 18.863], [-10.32, -6.534, 18.824], [-5.95, -8.966, 18.792], [-10.322, -11.462, 18.858], [-4.495, -1.595, 18.905], [-8.857, -4.06, 18.889], [-4.501, -6.51, 18.86], [-8.845, -8.989, 18.828], [-4.496, -11.44, 18.822], [-3.766, -2.837, 21.06], [-8.122, -5.303, 21.046], [-3.757, -7.763, 21.024], [-8.124, -10.221, 21.021], [-8.134, -0.371, 21.016], [-6.682, -2.826, 21.045], [-2.312, -5.3, 21.039], [-6.67, -7.751, 21.026], [-11.036, -10.203, 21.018], [-2.321, -0.378, 21.028], [-9.588, -2.826, 21.051], [-5.225, -5.304, 21.061], [-9.58, -7.762, 21.03], [-5.226, -10.214, 21.014], [-5.224, -0.366, 21.063], [-7.407, -4.065, 23.241], [-3.051, -6.524, 23.225], [-7.416, -8.988, 23.211], [-11.763, -11.447, 23.209], [-3.034, -1.601, 23.233], [-1.581, -4.065, 23.228], [-5.947, -6.54, 23.246], [-10.28, -9.002, 23.236], [-5.944, -11.45, 23.214], [-5.962, -1.601, 23.241], [-4.498, -4.059, 23.244], [-8.857, -6.535, 23.226], [-4.498, -8.983, 23.216], [-8.854, -11.438, 23.233], [-8.846, -1.601, 23.231], [-3.752, -5.263, 25.438], [-8.124, -7.775, 25.447], [-3.747, -10.224, 25.427], [-3.796, -0.391, 25.436], [-8.12, -2.81, 25.456], [-6.651, -5.288, 25.43], [-11.044, -7.762, 25.4], [-6.672, -10.223, 25.381], [-6.69, -0.355, 25.408], [-2.319, -2.838, 25.419], [-9.541, -5.301, 25.431], [-5.226, -7.794, 25.456], [-9.628, -10.266, 25.519], [-0.9, -0.396, 25.465], [-5.224, -2.815, 25.47]]}}], "notes_on_the_results": {"notes": ["in 1 of its 4 cells the two crystals have mixed, so the interface isn't abrupt: the barrier there is that of the mixed layer found, and not of the contact's own crystal and face, and the interface energy includes the heat of that reaction, as far as this thin cell and short search let it go", "the search could add or remove atoms at the chemical potentials given, as if from a reservoir, and the interface energy includes what that gained; had the two crystals been their only source, with pure elements left over or the alloy's proportions shifted, the same cells would give 1.25 J/m², or less if those elements reacted in turn"]}, "run_times": ["structure search with the learned potential PET-MAD, 7 runs (135 to 223 atoms): 571 to 1,328 s each on 16 vCPUs (AMD EPYC, Intel Xeon).", "r²SCAN relaxation in our DFT code, 4 runs (184 to 223 atoms): 220 to 1,115 s each on 60 vCPUs (AMD EPYC, Intel Xeon).", "r²SCAN single point in our DFT code (184 atoms): 351 s on 60 vCPUs (AMD EPYC).", "r²SCAN single point in our DFT code, 3 runs (184 to 223 atoms): 162 to 229 s each on 60 vCPUs (AMD EPYC)."]}